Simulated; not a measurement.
{"material": "amorphous Al₅₅B₃₇Zr₈ oxide", "family": "silicate glasses and oxynitrides", "design": {"base": "Al", "second": "B", "second_percent": 37, "third": "Zr", "third_percent": 8, "fourth": null, "fourth_percent": 0, "nitrogen": 0}, "nominal_atomic_percent": {"Al": 21.65, "B": 14.57, "O": 60.63, "Zr": 3.15}, "method": "One cell of this glass, which learned potentials quenched from the melt and DFT then relaxed. One cell's values scatter about the glass's. Springs kept the hot anions from pairing. So fast a quench leaves more disorder than a real glass has, and the composition may really crystallise or unmix. VASP then calculated the cells in r²SCAN+rVV10 at one k-point, without spin. A cell counts as relaxed if no force is over 0.15 eV/Å. A learned potential proposes how the ions follow a strain or a field, and directions in which it slides are pinned. That can leave one cell's modulus a fifth too high. The moduli are Voigt's averages, an upper bound. Neighbours are counted within 1.32 times the cation's usual distance to its three nearest anions, and their means are over the cations. The mean bond length averages each kind of bond's median. The formation energy is from the elements' crystals and molecules, whose runs had their own cutoff and k-meshes, with no correction. The electrons' responses are plain r²SCAN's. The spectrum is of independent electrons on a finer mesh, with the empty bands raised by HSE06's shift. Tauc's line is fitted where α is 30,000 to 200,000 per cm, and no gap is given where it ends well below the cells' lowest transitions. The index is at 633 nm, from ε∞ in a finite field, with that spectrum's dispersion.", "check_against_measurements": {"summary": "Against measurements on dense films and bulk glasses of oxides and oxynitrides, this method's mean error, and its root-mean-square error in a change, were: density 1% low and 5% (45 cases); Young's modulus 18% low and 21% (29 cases); index 1% high and 3% (34 cases); dielectric constant κ 3% low and 37% (76 cases); Tauc gap 13% low and 23% (31 cases, and 1 with no value). Over amorphous materials of all sorts, they were 1% high and 2% for 50 bond lengths, and 1% high and 13% for 53 coordination numbers. No formation energy or thermal conductivity was compared.", "properties": {"density": {"bar": "met", "least_change_taken_as_resolved": "12%"}, "Young's modulus": {"bar": "missed, with an error in a change of 21% (23% among films), against a bar of 11% and 64% for predicting no change", "least_change_taken_as_resolved": "26%"}, "refractive index": {"bar": "missed, with an error in a change of 4.1% among films, against a bar of 3.5% and 19% for predicting no change", "least_change_taken_as_resolved": "7%"}, "dielectric constant κ": {"bar": "missed, with an error in a change of 37% (45% among films), against a bar of 15% and 90% for predicting no change", "least_change_taken_as_resolved": "45%"}, "Tauc gap": {"bar": "missed, with an error in a change of 23%, against a bar of 9% and 39% for predicting no change", "least_change_taken_as_resolved": "26%"}, "mean bond length": {"bar": "missed, with an error in a change of 2.7% among films, against a bar of 2% and 22% for predicting no change", "least_change_taken_as_resolved": "4%"}, "mean coordination number": {"bar": "missed, with an error in a change of 13% (15% among films), against a bar of 10% and 69% for predicting no change", "least_change_taken_as_resolved": "17%"}}}, "atoms_in_the_cell": {"Al": 21, "B": 15, "O": 60, "Zr": 3}, "density_g_per_cm3": 3.098, "youngs_modulus_gpa": 145.528, "mean_coordination": 4.385, "mean_bond_length_angstrom": 1.747, "formation_energy_ev_per_atom": -3.001, "static_dielectric_constant": 8.228, "refractive_index": 1.681, "tauc_gap_ev": 5.646, "bulk_modulus_gpa": 109.935, "shear_modulus_gpa": 56.875, "electronic_dielectric_constant": 2.782, "hse06_gap_between_levels_at_gamma_ev": 5.763, "failures": [], "structure_from_the_learned_potential": {"cubic_cell_side_angstrom": 10.176, "positions_angstrom": {"Al": [[9.036, 7.352, 5.092], [7.209, 1.715, 7.528], [0.776, 4.591, 4.547], [0.036, 4.119, 1.814], [3.821, 0.613, 0.481], [7.999, 8.864, 1.117], [1.829, 1.811, 2.467], [4.892, 6.33, 7.073], [2.464, 8.469, 0.758], [1.021, 5.984, 9.658], [6.333, 7.505, 4.745], [2.893, 3.595, 0.329], [9.07, 9.073, 8.177], [2.701, 4.039, 7.667], [0.908, 6.859, 2.918], [5.107, 8.009, 1.5], [5.877, 1.644, 4.714], [6.614, 4.692, 4.904], [6.8, 9.435, 6.545], [2.031, 9.044, 8.357], [0.458, 9.598, 3.154]], "B": [[3.78, 8.475, 6.0], [0.7, 2.707, 9.16], [6.255, 7.899, 9.034], [3.214, 1.619, 5.939], [6.9, 6.144, 2.896], [3.085, 5.824, 1.335], [8.701, 6.151, 1.161], [2.602, 5.947, 5.397], [8.868, 3.267, 5.555], [6.513, 0.782, 10.049], [8.511, 0.292, 3.858], [4.958, 3.403, 6.806], [3.086, 0.019, 4.391], [5.216, 3.067, 9.182], [9.879, 6.321, 7.082]], "O": [[9.842, 5.837, 5.761], [5.66, 3.328, 5.57], [6.149, 6.074, 5.873], [9.723, 0.453, 4.536], [3.728, 4.671, 1.443], [1.684, 5.897, 1.367], [0.045, 3.144, 5.383], [7.657, 8.506, 5.303], [8.058, 3.785, 4.635], [8.472, 2.69, 6.75], [0.525, 0.849, 1.78], [7.733, 6.417, 4.034], [2.132, 0.404, 3.519], [5.323, 7.05, 8.593], [1.239, 3.357, 2.997], [9.875, 1.804, 9.049], [8.753, 9.734, 2.631], [7.069, 0.343, 1.063], [3.865, 2.954, 9.179], [4.066, 9.396, 1.551], [4.412, 4.664, 7.269], [5.93, 3.372, 0.108], [9.322, 7.607, 7.085], [3.202, 8.928, 4.776], [6.02, 5.038, 3.265], [2.066, 6.074, 4.15], [2.424, 4.952, 9.213], [2.558, 9.923, 9.802], [8.943, 7.427, 1.412], [3.687, 7.046, 1.107], [9.042, 9.426, 9.941], [0.555, 9.74, 7.723], [1.984, 1.129, 6.039], [5.709, 2.339, 3.073], [3.484, 6.817, 6.023], [7.065, 8.629, 8.193], [9.599, 5.341, 0.506], [3.131, 2.006, 1.305], [8.683, 2.994, 1.658], [10.05, 5.365, 3.128], [7.342, 0.784, 4.209], [8.393, 0.214, 7.137], [7.434, 1.414, 9.266], [0.103, 8.019, 4.081], [1.321, 2.891, 7.966], [3.69, 2.619, 6.707], [1.375, 8.408, 2.101], [1.025, 3.226, 0.249], [6.022, 7.45, 2.902], [7.483, 5.643, 1.653], [1.628, 7.674, 9.478], [3.301, 8.919, 7.203], [5.242, 0.672, 9.677], [3.994, 1.062, 4.883], [5.262, 8.452, 5.891], [2.15, 4.787, 6.004], [6.089, 0.871, 6.42], [6.439, 8.067, 0.274], [0.155, 5.694, 8.141], [5.85, 2.954, 7.921]], "Zr": [[6.645, 3.517, 1.937], [9.095, 1.193, 0.651], [0.083, 1.313, 6.696]]}}, "structure_relaxed_by_dft": {"cubic_cell_side_angstrom": 10.17, "positions_angstrom": {"Al": [[9.034, 7.346, 5.091], [7.207, 1.719, 7.521], [0.779, 4.588, 4.532], [0.032, 4.111, 1.807], [3.815, 0.62, 0.479], [8.001, 8.863, 1.125], [1.823, 1.813, 2.467], [4.897, 6.324, 7.083], [2.467, 8.47, 0.757], [1.02, 5.977, 9.654], [6.34, 7.498, 4.753], [2.891, 3.595, 0.325], [9.062, 9.064, 8.171], [2.702, 4.032, 7.663], [0.917, 6.862, 2.916], [5.104, 8.022, 1.517], [5.861, 1.633, 4.713], [6.597, 4.679, 4.9], [6.794, 9.429, 6.545], [2.027, 9.041, 8.352], [0.456, 9.595, 3.156]], "B": [[3.776, 8.459, 5.997], [0.693, 2.714, 9.147], [6.255, 7.898, 9.042], [3.212, 1.611, 5.937], [6.899, 6.148, 2.9], [3.095, 5.826, 1.335], [8.702, 6.146, 1.163], [2.608, 5.941, 5.394], [8.862, 3.267, 5.532], [6.513, 0.788, 10.041], [8.487, 0.28, 3.863], [4.952, 3.396, 6.802], [3.086, 0.009, 4.381], [5.216, 3.066, 9.175], [9.875, 6.307, 7.079]], "O": [[9.84, 5.828, 5.752], [5.649, 3.32, 5.558], [6.15, 6.063, 5.877], [9.704, 0.46, 4.54], [3.736, 4.668, 1.438], [1.69, 5.9, 1.363], [0.048, 3.15, 5.363], [7.665, 8.495, 5.317], [8.044, 3.781, 4.611], [8.463, 2.683, 6.726], [0.517, 0.849, 1.793], [7.737, 6.415, 4.037], [2.124, 0.409, 3.523], [5.32, 7.045, 8.603], [1.24, 3.362, 2.993], [9.861, 1.808, 9.036], [8.744, 9.706, 2.644], [7.081, 0.353, 1.064], [3.862, 2.953, 9.174], [4.058, 9.406, 1.559], [4.409, 4.663, 7.266], [5.94, 3.367, 0.103], [9.328, 7.6, 7.082], [3.199, 8.91, 4.765], [6.002, 5.05, 3.269], [2.076, 6.074, 4.142], [2.419, 4.945, 9.208], [2.557, 9.921, 9.794], [8.943, 7.424, 1.413], [3.696, 7.053, 1.111], [9.037, 9.42, 9.931], [0.551, 9.736, 7.722], [1.985, 1.116, 6.041], [5.717, 2.342, 3.073], [3.488, 6.813, 6.029], [7.069, 8.619, 8.193], [9.599, 5.335, 0.5], [3.121, 2.008, 1.301], [8.68, 2.995, 1.649], [10.045, 5.371, 3.115], [7.306, 0.753, 4.206], [8.384, 0.213, 7.132], [7.433, 1.415, 9.252], [0.116, 8.017, 4.09], [1.32, 2.895, 7.957], [3.684, 2.616, 6.705], [1.372, 8.41, 2.097], [1.021, 3.225, 0.253], [6.023, 7.463, 2.912], [7.481, 5.641, 1.653], [1.633, 7.668, 9.47], [3.29, 8.912, 7.198], [5.239, 0.674, 9.678], [3.994, 1.051, 4.877], [5.265, 8.445, 5.89], [2.149, 4.782, 6.001], [6.078, 0.87, 6.425], [6.437, 8.075, 0.29], [0.145, 5.68, 8.147], [5.851, 2.952, 7.911]], "Zr": [[6.636, 3.535, 1.933], [9.093, 1.199, 0.641], [0.073, 1.301, 6.672]]}}, "run_times": ["melt and quench on the learned potential PET-MAD-S 1.6 (with VASP's single points, to correct its pressure), 6 runs (99 to 102 atoms): 5,768 to 6,021 s each on 4 vCPUs (AMD EPYC).", "r²SCAN+rVV10 relaxation in VASP, 6 runs (99 to 102 atoms): 191 to 746 s each on 16 vCPUs (AMD EPYC, Intel Xeon).", "r²SCAN response to a field in VASP, 4 runs (99 atoms): 551 to 1,464 s each on 16 vCPUs (AMD EPYC, Intel Xeon).", "r²SCAN+rVV10 force constants in VASP, 4 runs (99 atoms): 370 to 616 s each on 16 vCPUs (AMD EPYC, Intel Xeon).", "r²SCAN+rVV10 elastic constants in VASP, 6 runs (99 to 102 atoms): 569 to 1,193 s each on 16 vCPUs (AMD EPYC, Intel Xeon).", "HSE06 levels in VASP, 4 runs (99 atoms): 100 to 129 s each on 16 vCPUs (AMD EPYC, Intel Xeon).", "r²SCAN optical spectrum in VASP, 4 runs (99 atoms): 388 to 567 s each on 16 vCPUs (AMD EPYC, Intel Xeon)."]}